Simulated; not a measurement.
{"film": "Ni2Al3", "face": "Ni₂Al₃(10-11)", "precursor": "NiCp2", "co_reactants": ["Al(CH3)3", "H2"], "abbreviations": {"CpH": "cyclopentadiene, C5H6", "Cp": "cyclopentadienyl, C5H5"}, "about": "A calculated cycle of thermal atomic layer deposition (ALD), in growth on one face of the film itself, so it says nothing of nucleation on another material. Its values are calculated, and use a measurement only where they say so. The precursor and the process may never have been tried, and volatility wasn't calculated. * marks an adsorbed species, (g) a gas and (s) a solid. Formulas show which atoms are joined, and no multiple bonds.", "caveat": "In rev-vdW-DF2's tests of this slab with Cl, CO and an adatom, a finer k-mesh than the energies' moved an energy of adsorption by up to 0.01 eV (0.9%), a wider cell (where the site was the same) by 0.01 eV (0.9%), and more held layers by 0.04 eV (2.9%), where the percentages are of those energies' mean size.", "series": ["Thermal ALD on Ni₂Al₃(10-11) with Al(CH3)3 and then H2, in which the metal's precursor changes", "Thermal ALD on Ni₂Al₃(10-11) from NiCp2, in which the co-reactant changes", "Thermal ALD from NiCp2 and Al(CH3)3 and then H2, in which the film or its face changes"], "conditions": "NiCp2 at 10 Pa for 2 s, then Al(CH3)3 at 100 Pa for 10 s, then H2 at 100 Pa for 10 s, each followed by 5 s in vacuum. Single Al(CH3)3 units are in equilibrium with larger molecules, which are taken to land as such units with no barrier.", "method": {"slab": "The slab was cut from the crystal at rev-vdW-DF2's lattice (a = 4.023, c = 4.895 Å), and is 8.5 Å thick, with its lowest 56% of atoms held and Al outermost. In rev-vdW-DF2 it had the lowest surface energy of 27 endings of 9 low-index faces that aren't polar, each in its smallest cell, at chemical potentials midway between those of the film's equilibria with its two neighbouring solids.", "dft": "Plane-wave PAW DFT in our DFT code. Each adsorbed fragment and each step was calculated alone on a slab about 11 to 14 Å wide. Learned potentials proposed poses and paths, and rev-vdW-DF2 gave the structures and the adsorbates' harmonic vibrations. r²SCAN+rVV10, optB88-vdW and RPBE are single points on those. optB88-vdW is close kin to rev-vdW-DF2, so their agreement shows little. RPBE has no dispersion, and can leave a molecule unbound on those structures, which acts as a false barrier to its landing, so its kinetics means little for bulky precursors.", "network": "The steps were listed by rule: the loss of each ligand, the scissions of small fragments, chosen transfers of H and of ligands, and the ways to volatile products. A step outside that list may be faster. A metal complex or silane that any of our cycles doses is taken only in the pose in which it lands, even where a step makes it on the face. Some have a form that is lower by 0.2 to about 2 eV, so such a step can be far too slow. A larger ligand breaks down only by the one or two routes that a rough search with the learned potential PET-MAD found easiest, and takes H in one order. That choice matters: for one Ru precursor, adding other cycles' carbon fragments cut the growth 7 to 600 times, and the precursor's own deposition thousands of times. The co-reactant by itself runs on all this cycle's steps, which depend on the precursor's ligands, so its own deposit, and whether growth counts as self-limited, can differ greatly between cycles on one face.", "rates": "Harmonic transition-state theory, on the adsorbates' own modes less a saddle's lowest, with those under 50 cm⁻¹ raised to that, and ideal gases with their full entropy. There's no tunnelling, and equivalent paths count once. Diffusion and a molecule's landing in its adsorbed state are assumed to have no barrier. An atom joins or leaves a solid, with no barrier, as a bare adatom. On a flat face a lone one usually lies well above the solid, so the last ligand may leave more easily at a real step or island. A metal atom can also do so with one of the face's O, as at a kink, and in a further run with one halogen. Either can give etching, which may or may not be real. Where DFT's layers of a compound film's own elements, or of Al or Zn, gather into islands, atoms also pass straight between those and the solids, which can speed etching as well as growth, though a step's values are a lone adatom's. Other atoms first have to leave theirs.", "simulation": "Our own mean-field rate equations, with 15 sites a nm² and nothing fitted to measurements, ran from the clean face for up to 100 cycles. Residues can go on building up for thousands, so even a growth that isn't marked as still changing may later fall, or stop. By-products never return, one with a metal, Si or B but no C or H leaves no faster than its vapour pressure in that functional allows (where it isn't also a reactant, and the calculated solids and 100 Pa of O2 can make it up; RPBE's is often many powers of ten above the others', and can give false etching), and the face keeps its structure. In a cycle, residues stay on top and block the face, and a solid that their chemical potentials favour is only noted. The precursor was also run by itself, on the steps that all its cycles on this face share, and once more with its metal's carbides, nitrides, oxides and phosphides free to grow and one atomic layer of the film within reach. Any carbon of its own can also become graphite, with no barrier, in a third such run, and in no other. In those three its own O, and its N except on a nitride, are crowded as its other fragments are. No other solid has a surface of its own, so the model can miss the growth of an oxide that ends a real window. The cycles ended sooner only where they repeated exactly, or were very slow to integrate. Any others are marked as still changing if their deposit varied by over 5% plus 0.005 atoms a nm² in the last 30, unless they swing. A swing's mean can depend on the time steps. The metal and each calculated compound of the film's two elements can grow, with no barrier to nucleation or to mixing, though a bare metal atom reaches a compound only through its pure solid, and one atomic layer of the earlier film can react in each cycle, or in the whole of a reactant's run by itself. Many windows rest on that depth. Bare foreign adatoms that are under 1e-20 a site name no solid, unless the face also holds islands of them, or bare carbon chains.", "crowding": "A fragment's binding weakens as in DFT's layers of it, or of one with the same two or more atoms other than H, and steeply beyond the densest, which a small cell can make too sharp for a large ligand. Any other, and NH3, is raised by the layer's spreading pressure times its van der Waals footprint, and if it's volatile by at most its binding. Any attraction in DFT's layers is left out, unless single atoms gather into islands. A gas with a calculated vapour pressure counts as volatile above 1e-4 Pa, a sharp switch that can itself start or stop the growth. Only this cycle's own layers lend their curves, so another cycle on this face may crowd the same fragment differently. A molecule that may lie on top of the layer takes almost no room, so one that evaporates slowly can pile up past a layer. A metal complex's saddle is raised as its reactants are, and any other by the mean of its two sides. There are no hydrogen bonds between unlike species, so NH3 and H2O are hindered too much. In 5678 of our rev-vdW-DF2 calculations of a fragment or a saddle in a layer of another, made after this rule was chosen, the mean rise was 0.52 eV, and 0.80 eV by this rule, whose mean error was 0.50 eV (77% of the rises' mean size). 40% of those layers were of O, CO, Cl or F, and 75% on pure metals. A full layer can jam, since a step's products need their whole size in it, which can give a false lack of growth. Growth can be very sensitive to those sizes: making one residue 7% smaller cut one cycle's a hundredfold, and giving fragments that differ only in H their own sizes, in place of one, moved some onsets by over 200 K, in several functionals alike. The model also assumes that H crowds only H, that bare metal atoms crowd only each other, that a co-reactant's own O, N, halogen, Si, B, Al or Zn species crowd only each other (but for O beside a halide or oxide precursor), and that all the rest crowd each other. In DFT's layers those groups do crowd each other. The assumption stands in for a real layer's defects and for reactions on top of it, so the groups' amounts can add up to more than a real face holds. One further run has a single group. Where a layer was calculated in two cells, and its lone fragment binds more strongly in the wider one than in the narrower, that gain is left out, as is any smaller repulsion."}, "checks_against_measurements": ["This model missed our pass mark against published processes (70% of each outcome right, and temperatures within 50 K, better than guessing their median and 75% in order). So did an earlier version, whose cases guided its changes. It ran at its own doses, on flat faces, and is fitted to no case, but wasn't built blind to any. Growth counted, self-limited or not, at any temperature that the paper tried, unless one foreign solid stayed favoured. The figures are rev-vdW-DF2's. Its new cases are too few for a pass. Of 6 processes that grew the metal, it grew it in 3, but all of those are just old cases with one more dose. In 6 that grew an oxide or a nitride, it grew no metal, but nothing else either. For 7 precursors, its temperatures of decomposition were a mean 219 K from the published ones (42% of the absolute temperature; +162 K with its sign), or 120 K (23%; +40 K) if their carbon can become graphite, against 85 K for guessing their median. Many of the published ones are only upper bounds, and one is disputed. On the old cases, which are no test of the changes, it grew the metal in 19 of the 24 that did (RPBE in 4, and rev-vdW-DF2 in 2 if every adsorbate crowds every other), and wrongly in 3 of the 11 that didn't. It was off by 78 K (16%; +58 K) in 18 lowest reported temperatures of growth, against 47 K for guessing, and by 267 K (50%; +255 K) in 8 of decomposition, or 126 K (24%; +37 K) with graphite, against 86 K. Temperatures outside 50 to 650 °C count as those ends, and without graphite 9 of the 15 precursors didn't decompose below 650 °C. Most of the processes that grew the metal burn the ligands of Ru, Rh or Ir, and none confirms the model's growth from a chloride, or of a silicide or an aluminide.", "The model also missed our pass mark on published processes for Co, Cu, Ni, Pt, W and four nitrides, with no silicide or aluminide among them. They were listed beforehand, but the model was then changed after runs on closely related cycles, and a few weren't calculated. In rev-vdW-DF2 it grew the metal in 13 of 15 that did (7 if every adsorbate crowds every other, and 4 in RPBE), though two of those were only a Cu precursor's own decomposition. The count stayed at 13 until more of nitrogen's steps were added, which made it 14, but that came after these results had been seen, so the gain is no test. It grew the metal in just 2 of 12 more that had been set aside as poorer tests. It grew a conducting nitride in 2 of 10 that did, and only from 450 °C. Of 28 that gave an oxide, another nitride or nothing, it wrongly grew the conductor in 11 (4 with that crowding), and nothing in 14. With O₂ or O₃ as the only co-reactant, all 12 processes of Co, Cu, Ni and W really gave oxides, but it gave the metal in 7. It was off by a mean 122 K (23% of the absolute temperature; +89 K with its sign) in 11 lowest reported temperatures of growth, most of all on the nitrides, against 79 K for guessing their median. In 11 temperatures of decomposition, many only bounds and none on Cu or Ni, it was off by 264 K (51%; +264 K), or 135 K (26%; +84 K) with graphite, against 66 K. Those figures count as 650 °C the 2 that didn't grow below that, and the 7 that didn't decompose (1 with graphite).", "Against the tabulated enthalpies of 26 whole reactions of 12 precursors (halides, carbonyls and RuO₄), for each molecule of precursor, the mean absolute error was 1.57 eV (47% of the mean size) in rev-vdW-DF2, 1.59 (47%) in r²SCAN+rVV10, 1.94 (57%) in optB88-vdW and 1.76 (52%) in RPBE. Every one was too far uphill in every method, so the methods' spread doesn't show this error. VASP repeated three of them in all but RPBE, and was a further 0.05 to 0.36 eV uphill (2% to 13% of the error). In rev-vdW-DF2, 93 differences between them of over 0.3 eV (5.1 on average) were 15% off, and 95% had the right sign. So rev-vdW-DF2 missed our pass mark (0.5 eV and 15%). For 3 that burn two precursors' ligands, the mean absolute error was 5.53 eV (8.9% of the mean size) in rev-vdW-DF2, 4.46 (7.1%) in r²SCAN+rVV10, 5.67 (9.1%) in optB88-vdW and 4.88 (7.8%) in RPBE. So rev-vdW-DF2 missed our pass mark (the same).", "Against 15 barriers of small molecules on Ru, Rh, Ir and NiAl, derived from measurements (three are those of functionals that match molecular beams, one of them RPBE), the mean absolute error was 0.41 eV (46% of the mean size) in rev-vdW-DF2, 0.50 (55%) in r²SCAN+rVV10, 0.35 (39%) in optB88-vdW and 0.16 (18%) in RPBE. On average rev-vdW-DF2 put the 7 from the gas 0.56 eV (77%) too low, the 5 splittings on the surface 0.29 eV (31%) too low and the 3 recombinations 0.28 eV (22%) too high. In rev-vdW-DF2, 29 differences between them of over 0.2 eV (0.87 on average) were 58% off, and 86% had the right sign. So rev-vdW-DF2 missed our pass mark (0.2 eV and 25%, with differences under 50% off and 85% right in sign). RPBE met it. Trends between faces are barely tested. No measured case had a halogen, a precursor or a large ligand, or was on Mo or a silicide.", "Against 9 binding energies of H, O and small molecules on Ru, Rh and Ir, derived from measurements, the mean absolute error was 0.33 eV (29% of the mean size) in rev-vdW-DF2, 0.49 (43%) in r²SCAN+rVV10, 0.33 (29%) in optB88-vdW and 0.29 (25%) in RPBE. In rev-vdW-DF2, all of them were too strong. RPBE's error is mostly that of NH₃ and two alkanes, which it binds too weakly or not at all. In rev-vdW-DF2, 7 differences between them of over 0.2 eV (0.61 on average) were 25% off, and 100% had the right sign. So rev-vdW-DF2 missed our pass mark (0.2 eV and 25%, with differences under 50% off and 85% right in sign). Trends between faces are barely tested. No measured case had a halogen, a precursor or a large ligand, or was on Mo or a compound."], "this_network": {"fragments": 59, "steps": {"with a saddle": 78, "with no saddle on their lowest proposed path": 1, "with an estimated top": 1}, "layers": 11}, "how_steps_are_given": "Each functional's list is the reaction energy and the barrier (electronic, in eV), and log10 of the rate constant per second at 200, 300 and 400 °C. All are for the bare face, and count from reactants that lie apart, so crowding changes them. A rate is the constant times each reactant's coverage, and a landing's is for one site at its dose's pressure. The bonds and the prefactor are rev-vdW-DF2's, and the prefactor goes with the electronic barrier at 300 °C. The lists of fastest steps rank only scissions, chosen transfers and desorption, and not additions or most other reverse steps, which may be faster.", "cycle": {"simulation": "rev-vdW-DF2's at 400 °C", "outcome": "the cycles deposit an excess of the co-reactant's metal, with solid C favoured; the co-reactant by itself, from the clean face, goes on depositing its own metal", "route": "A closed route for one unit of film, which doesn't run at any useful rate. It's pieced together from the commonest steps in any of that simulation's cycles, with a preference for taking up a co-reactant and for ordinary by-products.", "net": {"reaction": "2 NiCp2(g) + 3 Al(CH3)3(g) + 13/2 H2(g) → Ni2Al3(s) + 4 CpH(g) + 9 CH4(g)", "electronic energy, and free energy at 200, 300 and 400 °C with each gas at 1 bar, in eV": {"rev-vdW-DF2": [-10.98, -10.11, -10.14, -10.13], "r²SCAN+rVV10": [-10.76, -9.89, -9.93, -9.92], "optB88-vdW": [-10.54, -9.67, -9.71, -9.69], "RPBE": [-11.2, -10.33, -10.37, -10.35]}, "agreement": "The functionals agree on the sign at 300 °C, where they differ by up to 0.66 eV, or 7% of its mean size.", "by_other_methods": {"about": "Enthalpy at 298 K, partly from measurement. The gases and the solid's free atoms are in each method, in Gaussians, with rev-vdW-DF2's vibrations. The atoms condense by their elements' measured enthalpies of sublimation (CRC Handbook, 2000), and a compound forms from its elements in rev-vdW-DF2. It has no spin–orbit coupling, whose lowering of a heavy atom would put deposition further downhill. No rate or simulation uses it. Against the tabulated enthalpies of 12 reductions of gaseous halides and oxides by H₂, the mean absolute error was 0.46 eV (20% of the mean size) in ωB97M-V, 0.55 (23%) in ωB97M(2) and 0.35 (15%) in CCSD(T). So ωB97M-V missed our pass mark (0.5 eV and 15%). On the 26 reactions by which the slabs' methods were checked, the mean absolute error was 0.72 eV (21% of the mean size) in ωB97M-V, 0.85 (25%) in ωB97M(2) and 0.32 (9.4%) in CCSD(T). On the 3 that burn ligands, the mean absolute error was 1.68 eV (2.7% of the mean size) in ωB97M-V, 1.68 (2.7%) in ωB97M(2) and 0.32 (2.1%) in CCSD(T) (on the 1 that gave a value). No scored case had Rh or Ir. The double hybrid ωB97M(2) can break down on Ni and Co complexes: it gives 4.0 eV for Ni(CO)4 → Ni + 4 CO, over twice CCSD(T)'s 1.9. No scored case had Co.", "enthalpy_at_25_°C_eV": {"CCSD(T)": -8.62, "ωB97M-V": -9.61, "ωB97M(2)": -7.94}}}, "doses": [{"dose": "NiCp2", "sum": "2 NiCp2(g) + 4/3 Al(CH3)* + 5/3 Al* → Ni2Al3(s) + 4 CpH(g) + 4/3 C*", "steps": [{"step": "NiCp2(g) → NiCp2*", "times": "2", "rev-vdW-DF2": [-1.91, 0.0, 3.8, 3.7, 3.7], "r²SCAN+rVV10": [-1.6, 0.0, 3.8, 3.7, 3.7], "optB88-vdW": [-1.95, 0.0, 3.8, 3.7, 3.7], "RPBE": [-0.85, 0.0, 3.8, 3.7, 3.7]}, {"step": "NiCp2* → Ni(Cp)* + (Cp)*", "times": "2", "note": "Its top is the highest of several saddles.", "rev-vdW-DF2": [-3.15, 2.4, 4.3, 5.6], "r²SCAN+rVV10": [-3.32, 1.0, 3.4, 5.1, 6.3], "optB88-vdW": [-3.19, 2.8, 4.7, 5.9], "RPBE": [-2.71, -0.3, 2.0, 3.7], "bonds_at_the_saddle": "Ni–C 2.16 Å", "log10_prefactor": 13.9}, {"step": "Ni(Cp)* → Ni* + (Cp)*", "times": "2", "rev-vdW-DF2": [0.71, 1.43, -2.2, 0.2, 2.0], "r²SCAN+rVV10": [1.11, 1.73, -5.3, -2.4, -0.2], "optB88-vdW": [0.59, 1.36, -1.5, 0.8, 2.5], "RPBE": [0.89, 1.75, -5.6, -2.6, -0.4], "bonds_at_the_saddle": "Ni–C 2.28 Å", "log10_prefactor": 12.8}, {"step": "Al(CH3)* → Al* + CH3*", "times": "4/3", "rev-vdW-DF2": [-0.22, 0.72, 4.6, 5.9, 6.8], "r²SCAN+rVV10": [-0.18, 0.81, 3.6, 5.1, 6.1], "optB88-vdW": [-0.22, 0.76, 4.2, 5.5, 6.5], "RPBE": [-0.11, 0.93, 2.4, 4.0, 5.2], "bonds_at_the_saddle": "Al–C 2.46 Å", "log10_prefactor": 12.2}, {"step": "CH3* → CH2* + H*", "times": "4/3", "rev-vdW-DF2": [-0.02, 1.44, -1.7, 0.7, 2.4], "r²SCAN+rVV10": [0.0, 1.56, -2.9, -0.3, 1.5], "optB88-vdW": [-0.07, 1.49, -2.2, 0.3, 2.1], "RPBE": [0.02, 1.5, -2.4, 0.2, 1.9], "bonds_at_the_saddle": "C–H 1.63 Å", "log10_prefactor": 13.4}, {"step": "CH2* → CH* + H*", "times": "4/3", "rev-vdW-DF2": [-0.58, 1.22, 1.4, 3.5, 4.9], "r²SCAN+rVV10": [-0.78, 1.17, 2.0, 4.0, 5.4], "optB88-vdW": [-0.6, 1.27, 1.0, 3.1, 4.6], "RPBE": [-0.43, 1.39, -0.3, 2.1, 3.7], "bonds_at_the_saddle": "C–H 1.60 Å", "log10_prefactor": 14.3}, {"step": "CH* → C* + H*", "times": "4/3", "rev-vdW-DF2": [0.57, 1.95, -6.3, -2.9, -0.5], "r²SCAN+rVV10": [0.58, 2.11, -8.0, -4.3, -1.7], "optB88-vdW": [0.5, 1.93, -6.1, -2.7, -0.3], "RPBE": [0.61, 2.03, -7.1, -3.6, -1.0], "bonds_at_the_saddle": "C–H 1.79 Å", "log10_prefactor": 14.3}, {"step": "(Cp)* + H* → CpH*", "times": "4", "rev-vdW-DF2": [0.13, 0.9, 3.5, 5.2, 6.4], "r²SCAN+rVV10": [0.09, 0.91, 3.3, 5.1, 6.3], "optB88-vdW": [0.19, 0.92, 3.2, 4.9, 6.2], "RPBE": [0.09, 0.82, 4.3, 5.9, 7.0], "bonds_at_the_saddle": "C–H 1.67 Å", "log10_prefactor": 13.1}, {"step": "CpH* → CpH(g)", "times": "4", "rev-vdW-DF2": [1.99, 1.99, -2.6, 1.0, 3.4], "r²SCAN+rVV10": [2.13, 2.13, -4.2, -0.3, 2.4], "optB88-vdW": [2.02, 2.02, -3.0, 0.7, 3.2], "RPBE": [1.03, 1.03, 7.6, 9.4, 10.6], "log10_prefactor": 18.5}, {"step": "Ni* → Ni(s)", "times": "2", "reaction_energy_eV": {"rev-vdW-DF2": 0.06, "r²SCAN+rVV10": -0.2, "optB88-vdW": 0.13, "RPBE": 0.2}}, {"step": "3/4 Ni(s) + Al* → 1/4 Ni3Al4(s)", "times": "4/3", "reaction_energy_eV": {"rev-vdW-DF2": -1.03, "r²SCAN+rVV10": -1.13, "optB88-vdW": -0.97, "RPBE": -0.96}}, {"step": "2 Ni3Al4(s) + Al* → 3 Ni2Al3(s)", "times": "1/6", "reaction_energy_eV": {"rev-vdW-DF2": -0.41, "r²SCAN+rVV10": -0.43, "optB88-vdW": -0.48, "RPBE": -0.31}}, {"step": "2/3 Ni(s) + Al* → 1/3 Ni2Al3(s)", "times": "3/2", "reaction_energy_eV": {"rev-vdW-DF2": -0.96, "optB88-vdW": -0.91, "RPBE": -0.89}}]}, {"dose": "Al(CH3)3", "sum": "6 Al(s) + 3 Al(CH3)3(g) → 9 Al(CH3)*", "steps": [{"step": "Al(CH3)3(g) → Al(CH3)3*", "times": "3", "rev-vdW-DF2": [-1.17, 0.0, 5.0, 4.9, 4.9], "r²SCAN+rVV10": [-1.32, 0.0, 5.0, 4.9, 4.9], "optB88-vdW": [-1.18, 0.0, 5.0, 4.9, 4.9], "RPBE": [-0.38, 0.0, 3.7, 3.2, 2.9]}, {"step": "Al(CH3)3* → Al(CH3)2* + CH3*", "times": "3", "rev-vdW-DF2": [-0.58, 0.0, 12.8, 12.7, 12.7], "r²SCAN+rVV10": [-0.64, 0.02, 12.5, 12.5, 12.5], "optB88-vdW": [-0.58, 0.0, 12.8, 12.8, 12.8], "RPBE": [-0.65, 0.0, 12.9, 12.8, 12.8], "bonds_at_the_saddle": "Al–C 2.43 Å", "log10_prefactor": 12.7}, {"step": "Al(CH3)2* → Al(CH3)* + CH3*", "times": "3", "rev-vdW-DF2": [-0.64, 0.01, 12.8, 12.8, 12.8], "r²SCAN+rVV10": [-0.61, 0.06, 12.3, 12.4, 12.5], "optB88-vdW": [-0.7, 0.0, 12.9, 12.9, 12.9], "RPBE": [-0.75, 0.0, 12.8, 12.8, 12.9], "bonds_at_the_saddle": "Al–C 2.41 Å", "log10_prefactor": 12.9}, {"step": "Al(s) → Al*", "times": "6", "reaction_energy_eV": {"rev-vdW-DF2": -0.08, "r²SCAN+rVV10": 0.0, "optB88-vdW": -0.17, "RPBE": -0.1}}, {"step": "Al* + CH3* → Al(CH3)*", "times": "6", "rev-vdW-DF2": [0.22, 0.93, 2.7, 4.4, 5.6], "r²SCAN+rVV10": [0.18, 0.99, 2.1, 3.9, 5.2], "optB88-vdW": [0.22, 0.98, 2.2, 4.0, 5.2], "RPBE": [0.11, 1.04, 1.6, 3.5, 4.8], "bonds_at_the_saddle": "Al–C 2.46 Å", "log10_prefactor": 12.6}]}, {"dose": "H2", "sum": "23/3 Al(CH3)* + 13/2 H2(g) + 4/3 C* → 6 Al(s) + 5/3 Al* + 9 CH4(g)", "steps": [{"step": "H2(g) → H2*", "times": "13/2", "rev-vdW-DF2": [-0.05, 0.0, 5.8, 5.7, 5.7], "r²SCAN+rVV10": [-0.05, 0.0, 5.8, 5.7, 5.7], "optB88-vdW": [-0.06, 0.0, 5.8, 5.7, 5.7], "RPBE": [0.01, 0.01, 5.8, 5.7, 5.7]}, {"step": "H2* → 2 H*", "times": "13/2", "rev-vdW-DF2": [-0.8, 0.24, 8.2, 8.4, 8.6], "r²SCAN+rVV10": [-0.92, 0.27, 7.9, 8.2, 8.4], "optB88-vdW": [-0.87, 0.26, 8.0, 8.3, 8.5], "RPBE": [-0.73, 0.32, 7.3, 7.7, 8.0], "bonds_at_the_saddle": "H–H 0.92 Å", "log10_prefactor": 10.6}, {"step": "C* + H* → CH*", "times": "4/3", "rev-vdW-DF2": [-0.57, 1.39, -1.4, 2.9], "r²SCAN+rVV10": [-0.58, 1.54, -3.0, -0.2, 1.8], "optB88-vdW": [-0.5, 1.44, -1.9, 0.7, 2.5], "RPBE": [-0.61, 1.41, -1.7, 0.9, 2.7], "bonds_at_the_saddle": "C–H 1.79 Å", "log10_prefactor": 13.3}, {"step": "CH* + H* → CH2*", "times": "4/3", "rev-vdW-DF2": [0.58, 1.8, -5.9, -2.6, -0.2], "r²SCAN+rVV10": [0.78, 1.95, -7.5, -3.9, -1.3], "optB88-vdW": [0.6, 1.87, -6.7, -3.2, -0.8], "RPBE": [0.43, 1.81, -6.0, -2.7, -0.3], "bonds_at_the_saddle": "C–H 1.60 Å", "log10_prefactor": 13.3}, {"step": "CH2* + H* → CH3*", "times": "4/3", "rev-vdW-DF2": [0.02, 1.46, -2.2, 0.4, 2.3], "r²SCAN+rVV10": [0.0, 1.55, -3.2, -0.3, 1.6], "optB88-vdW": [0.07, 1.56, -3.2, -0.4, 1.6], "RPBE": [-0.02, 1.48, -2.5, 0.3, 2.2], "bonds_at_the_saddle": "C–H 1.63 Å", "log10_prefactor": 13.3}, {"step": "Al(CH3)* + H* → Al* + CH4*", "times": "9", "rev-vdW-DF2": [0.25, 1.81, -6.1, -2.7, -0.4], "r²SCAN+rVV10": [0.35, 1.92, -7.2, -3.7, -1.2], "optB88-vdW": [0.31, 1.93, -7.3, -3.8, -1.3], "RPBE": [0.19, 1.82, -6.2, -2.8, -0.4], "bonds_at_the_saddle": "Al–C 2.22 Å, C–H 1.50 Å", "log10_prefactor": 13.2}, {"step": "Al* + CH3* → Al(CH3)*", "times": "4/3", "values": "as above"}, {"step": "CH4* → CH4(g)", "times": "9", "rev-vdW-DF2": [0.13, 0.13, 11.2, 11.2, 11.2], "r²SCAN+rVV10": [0.14, 0.14, 11.1, 11.2, 11.2], "optB88-vdW": [0.16, 0.16, 10.8, 11.0, 11.0], "RPBE": [-0.05, 0.0, 13.0, 12.8, 12.6], "log10_prefactor": 12.4}, {"step": "Al* → Al(s)", "times": "6", "reaction_energy_eV": {"rev-vdW-DF2": 0.08, "r²SCAN+rVV10": 0.0, "optB88-vdW": 0.17, "RPBE": 0.1}}]}]}, "competing_reactions": {"fastest_steps_of_each_reactant_and_ligand": {"NiCp2*": [{"step": "NiCp2* → Ni(Cp)* + (Cp)*", "values": "as above"}, {"step": "NiCp2* → Ni(cyclo[CCHCHCHCH])(Cp)* + H*", "rev-vdW-DF2": [-2.39, 0.3, 2.6, 4.2], "r²SCAN+rVV10": [-2.48, 1.42, -0.3, 2.0, 3.7], "optB88-vdW": [-2.47, 1.33, 0.6, 2.8, 4.4], "RPBE": [-1.8, 1.38, 0.0, 2.3, 4.0], "bonds_at_the_saddle": "C–H 1.75 Å", "log10_prefactor": 14.5}, {"step": "NiCp2* → NiCp2(g)", "rev-vdW-DF2": [1.91, 1.91, -1.6, 1.8, 4.2], "r²SCAN+rVV10": [1.6, 1.6, 1.6, 4.5, 6.5], "optB88-vdW": [1.95, 1.95, -2.1, 1.4, 3.9], "RPBE": [0.85, 0.85, 9.7, 11.2, 12.2], "log10_prefactor": 18.6}], "Al(CH3)3*": [{"step": "Al(CH3)3* → Al(CH3)2* + CH3*", "values": "as above"}, {"step": "Al(CH3)3* → Al(CH3)3(g)", "rev-vdW-DF2": [1.17, 1.17, 5.8, 7.8, 9.2], "r²SCAN+rVV10": [1.32, 1.32, 4.2, 6.5, 8.1], "optB88-vdW": [1.18, 1.18, 5.7, 7.8, 9.2], "RPBE": [0.38, 0.38, 13.0, 13.1, 13.1], "log10_prefactor": 18.1}], "H2*": [{"step": "H2* → H2(g)", "rev-vdW-DF2": [0.05, 0.05, 11.5, 11.4, 11.3], "r²SCAN+rVV10": [0.05, 0.05, 11.5, 11.4, 11.3], "optB88-vdW": [0.06, 0.06, 11.3, 11.3, 11.2], "RPBE": [-0.01, 0.0, 12.1, 11.9, 11.8], "log10_prefactor": 11.8}, {"step": "H2* → 2 H*", "values": "as above"}], "(Cp)*": [{"step": "(Cp)* → cyclo[CCHCHCHCH]* + H*", "rev-vdW-DF2": [0.04, 1.57, -2.0, 0.7, 2.6], "r²SCAN+rVV10": [0.0, 1.54, -1.6, 1.0, 2.9], "optB88-vdW": [-0.01, 1.61, -2.4, 0.3, 2.3], "RPBE": [-0.03, 1.7, -3.4, -0.5, 1.6], "bonds_at_the_saddle": "C–H 1.53 Å", "log10_prefactor": 14.5}, {"step": "(Cp)* → CHCHCHCHCH*", "rev-vdW-DF2": [0.2, 1.62, -3.2, -0.3, 1.7], "r²SCAN+rVV10": [0.08, 1.6, -3.1, -0.2, 1.8], "optB88-vdW": [0.13, 1.63, -3.4, -0.4, 1.7], "RPBE": [0.31, 1.69, -4.0, -1.0, 1.2], "bonds_at_the_saddle": "C–C 2.15 Å", "log10_prefactor": 13.9}], "CH3*": [{"step": "CH3* → CH2* + H*", "values": "as above"}, {"step": "CH3* → CH3(g)", "rev-vdW-DF2": [2.63, 2.63, -11.2, -6.5, -3.3], "r²SCAN+rVV10": [2.53, 2.53, -10.2, -5.7, -2.6], "optB88-vdW": [2.64, 2.64, -11.3, -6.7, -3.4], "RPBE": [2.27, 2.27, -7.3, -3.3, -0.6], "log10_prefactor": 16.6}]}, "the_precursor_alone": {"about": "One dose and purge of the precursor on the clean face at 400 °C, in rev-vdW-DF2's simulation.", "gases_given_off_less_taken_up_per_nm2": {"NiCp2(g)": -3.0, "CpH(g)": 2.7, "H2(g)": 1.7, "AlCp(g)": 0.22}, "left_on_each_nm2": {"cyclo[CCCHCHCH]*": 3.0, "Ni*": 0.2, "CH*": 0.13, "CHCHCH*": 0.05}, "one_of_its_routes": "Ni2Al3(s) + NiCp2(g) → 3 NiAl(s) + CpH(g) + cyclo[CCCHCHCH]* + 1/2 H2(g)", "steps": [{"step": "NiCp2(g) → NiCp2*", "values": "as above"}, {"step": "NiCp2* → Ni(Cp)* + (Cp)*", "values": "as above"}, {"step": "Ni(Cp)* → Ni(cyclo[CCHCHCHCH])* + H*", "rev-vdW-DF2": [0.26, 1.57, -2.4, 0.2, 2.0], "r²SCAN+rVV10": [0.27, 1.71, -3.9, -1.0, 1.0], "optB88-vdW": [0.21, 1.6, -2.7, 0.0, 1.8], "RPBE": [0.33, 1.71, -3.8, -1.0, 1.0], "bonds_at_the_saddle": "C–H 1.58 Å", "log10_prefactor": 14.0}, {"step": "Ni(cyclo[CCHCHCHCH])* → Ni* + cyclo[CCHCHCHCH]*", "rev-vdW-DF2": [0.49, 1.46, -1.6, 1.0, 2.9], "r²SCAN+rVV10": [0.84, 1.75, -4.6, -1.5, 0.8], "optB88-vdW": [0.36, 1.39, -0.9, 1.7, 3.4], "RPBE": [0.53, 1.59, -3.0, -0.1, 2.0], "bonds_at_the_saddle": "Ni–C 3.08 Å", "log10_prefactor": 13.9}, {"step": "cyclo[CCHCHCHCH]* → cyclo[CCCHCHCH]* + H*", "rev-vdW-DF2": [-0.36, 1.36, 0.0, 2.3, 3.9], "r²SCAN+rVV10": [-0.53, 1.3, 0.6, 2.8, 4.3], "optB88-vdW": [-0.41, 1.38, -0.2, 2.1, 3.7], "RPBE": [-0.24, 1.52, -1.7, 0.9, 2.7], "bonds_at_the_saddle": "C–H 1.65 Å", "log10_prefactor": 14.2}, {"step": "(Cp)* + H* → CpH*", "values": "as above"}, {"step": "CpH* → CpH(g)", "values": "as above"}, {"step": "2 H* → H2*", "times": "1/2", "rev-vdW-DF2": [0.8, 2.4, 4.2, 5.6], "r²SCAN+rVV10": [0.92, 1.19, 0.9, 3.0, 4.5], "optB88-vdW": [0.87, 1.13, 1.5, 3.5, 5.0], "RPBE": [0.73, 2.3, 4.2, 5.6], "bonds_at_the_saddle": "H–H 0.92 Å", "log10_prefactor": 13.4}, {"step": "H2* → H2(g)", "times": "1/2", "values": "as above"}, {"step": "Ni* → Ni(s)", "values": "as above"}, {"step": "Ni2Al3(s) → 2 NiAl(s) + Al*", "reaction_energy_eV": {"rev-vdW-DF2": 0.41, "r²SCAN+rVV10": 0.47, "optB88-vdW": 0.44, "RPBE": 0.33}}, {"step": "1/3 Ni(s) + Al* → 1/3 NiAl3(s)", "times": "3", "reaction_energy_eV": {"rev-vdW-DF2": -0.47, "r²SCAN+rVV10": -0.54, "optB88-vdW": -0.41, "RPBE": -0.43}}, {"step": "1/2 NiAl3(s) → 1/2 NiAl(s) + Al*", "times": "2", "reaction_energy_eV": {"rev-vdW-DF2": 0.09, "r²SCAN+rVV10": 0.14, "optB88-vdW": 0.04, "RPBE": 0.05}}]}, "by_thermodynamics": {"about": "Each reactant's most favourable overall reaction by itself or with the film, whatever its rate, among the calculated solids and this network's gases, by rev-vdW-DF2's free energy at 300 °C.", "NiCp2": {"reaction": "Ni2Al3(s) + NiCp2(g) → 3 NiAl(s) + 15/2 C(s) + 5/2 CH4(g)", "electronic energy, and free energy at 200, 300 and 400 °C with each gas at 1 bar, in eV": {"rev-vdW-DF2": [-6.35, -7.07, -7.21, -7.33], "r²SCAN+rVV10": [-6.23, -6.95, -7.09, -7.21], "optB88-vdW": [-6.35, -7.07, -7.21, -7.33], "RPBE": [-5.18, -5.9, -6.04, -6.17]}, "agreement": "The functionals agree on the sign at 300 °C, where they differ by up to 1.17 eV, or 17% of its mean size."}, "Al(CH3)3": {"reaction": "Al(CH3)3(g) → 1/4 Al4C3(s) + 9/4 CH4(g)", "electronic energy, and free energy at 200, 300 and 400 °C with each gas at 1 bar, in eV": {"rev-vdW-DF2": [-1.58, -1.92, -1.98, -2.05], "r²SCAN+rVV10": [-1.71, -2.04, -2.11, -2.17], "optB88-vdW": [-1.54, -1.87, -1.94, -2.01], "RPBE": [-1.28, -1.62, -1.69, -1.75]}, "agreement": "The functionals agree on the sign at 300 °C, where they differ by up to 0.42 eV, or 22% of its mean size."}, "H2": "none"}, "decomposition_in_the_gas": {"method": "Single points in Gaussian bases in our DFT code, on PBE0-D3(BJ) structures, for the single steps that a search with the learned potential OrbMol-v2 found likeliest. Saddles have transition-state theory's rates, and bonds that break without one a ceiling, from rejoining at every collision. The rates are for 10 Pa of the vapour in 100 Pa of N2, and are forward ones alone, so less is lost where the products rejoin. Surfaces, chains and routes of several steps aren't counted, and can be far faster. Against 5 measured rates of silanes' and aluminium alkyls' eliminations at high pressure, the rates were off by a mean factor of 18.1 in ωB97M-V, 19.8 in PBE0-D3(BJ) and 86.0 in r²SCAN-D4. As free-energy barriers, in ωB97M-V, 8 differences between them of over 0.2 eV (0.68 on average) were 29% off, and 100% had the right sign. So ωB97M-V missed our pass mark (tenfold, with differences under 50% off and 85% right in sign). No transition metal's rate was checked, nor the slowing at low pressure. These rates aren't in the simulation.", "NiCp2": {"fastest_at_400_°C": "NiCp2 → NiCp + Cp", "doubts": ["Some of these results are doubtful; see the notes after them."], "log10 of a ceiling on the calculated channels' forward rate per second at 200, 300 and 400 °C": {"ωB97M-V": [-16.3, -10.0, -5.5], "PBE0-D3(BJ)": [-17.3, -10.8, -6.2], "r²SCAN-D4": [-20.6, -13.5, -8.5], "ωB97M(2)": [-19.8, -12.8, -7.9], "CCSD(T)": [-20.6, -13.5, -8.5]}, "notes_on_the_results": {"doubts": ["ωB97M-V's energy of NiCp2 → NiCp + Cp is 38 kJ/mol below CCSD(T)'s 390 (both electronic), so the main value is unsure."]}}, "Al(CH3)3": {"fastest_at_400_°C": "Al(CH3)3 → Al(CH3)2 + CH3", "log10 of a ceiling on the calculated channels' forward rate per second at 200, 300 and 400 °C": {"ωB97M-V": [-21.6, -14.8, -9.9], "PBE0-D3(BJ)": [-18.9, -12.6, -8.1], "r²SCAN-D4": [-17.6, -11.4, -7.1], "ωB97M(2)": [-21.1, -14.3, -9.6], "CCSD(T)": [-20.3, -13.7, -9.0]}}, "H2": {"fastest_at_400_°C": "H2 → 2 H", "log10 of a ceiling on the calculated channels' forward rate per second at 200, 300 and 400 °C": {"ωB97M-V": [-39.8, -31.6, -25.8], "PBE0-D3(BJ)": [-38.0, -30.1, -24.5], "r²SCAN-D4": [-39.4, -31.3, -25.6], "ωB97M(2)": [-39.8, -31.6, -25.8], "CCSD(T)": [-40.2, -31.9, -26.1]}}}}, "simulated_growth": {"about": "Simulated every 25 °C. Growth is the metal's atoms a nm² in the last cycle, and counts from 0.15. It's unlimited, as in chemical vapour deposition, if it's over 30 or if a dose of the precursor by itself still deposits over a quarter as much after 200 to 1,900 s of it, on the shared steps, which lack any traps or routes that this cycle's add. That deposit may then still be changing, by tenfold or more. What one reactant deposits otherwise is named at about that share, and etching is a net loss of the metal. Such rates assume an endless supply of gas. Self-limited growth needn't be saturated, since the cycle may clear the residues that stop a reactant by itself. A window is where growth is self-limited, the metal's share of the deposit is within 9 at.% of the film's, the precursor doesn't go on depositing with its residues, and no foreign solid is named. One is named only if it's favoured at the end of every dose (in unlimited growth, of the precursor's), among the elements and the incomplete set of compounds, nearly all binary, that were calculated. The face also has to hold over one atom a nm² of each of its foreign elements, even if only in whole ligands, so a solid may be favoured within a window too. Of several, the one that gains most for each of its atoms is named, though another may be more stable. All four functionals put every checked deposition from a halide, a carbonyl or RuO4 too far uphill, by about half of its enthalpy's mean size, so a lack of growth, or etching, may be false even where they agree.", "doubt": "The precursor's carbon has no sink in the model's main runs, so any that stays shuts the face, and limits the growth by assumption. A lack of deposition by the precursor alone, or a window's upper end, is therefore no sign that it's stable. In the other limit, if its carbon can also become graphite with no barrier, which may be too easy, the precursor alone first goes on depositing at 450 °C in rev-vdW-DF2. Only bare C atoms and chains become graphite, so any other fragments can jam the face, and delay that by over 100 K. In rev-vdW-DF2 at 100 to 150 °C a dose converts or removes nearly all of the main solid in the one layer within reach, so with a deeper reach it might go on.", "rev-vdW-DF2": {"°C": [100, 150, 200, 250, 300, 350, 400], "Ni in a cycle": [0, 0.0072, 0, 0, 0, 0, 0], "Al in a cycle": [0, 0, 0, 0, 0.01, 2.1], "Ni from the precursor alone, with no sink for its carbon": [0, 0, 0, 0, 0, 0, 0], "Ni from the precursor alone, if its residues can form solids, and its carbon graphite, with no barrier": [0, 0, 0, 0, 0, 0, 0], "atoms from Al(CH3)3 alone, in one dose after a long exposure of the clean face": [0, 0, 0, 0, 0.018, 0.39, 3.5], "still_changing_in_the_last_cycle": "175, 325 and 400 °C", "where_the_film_loses_almost_only_Al,_which_can't_last": "50 °C", "C left in broken ligands by its first dose": [15, 15, 15], "at_375_°C_where_the_cycles_give_no_growth": {"left_on_each_nm2": {"Al*": 12, "cyclo[CCCHCHCH]*": 2.9, "CH*": 0.39}, "most_limiting_step": "NiCp2* → Ni(Cp)* + (Cp)*, in the dose and purge of NiCp2. Its barrier on the bare face is 1.10 eV. Made ten times faster both ways, it raises the growth a few cycles later from 1.6e-05 to 0.00016, the most of 40 tried that pile up no residue. Over the last 20 of 200 more cycles the mean growth is 0.00028 with that haste, and 3e-05 without."}}, "r²SCAN+rVV10": {"outcomes": {"50 to 125 °C": "no growth of Ni2Al3", "150 °C": "no growth of Ni2Al3, with solid C favoured", "175 °C": "no growth of Ni2Al3, with solid C favoured; a dose converts or removes nearly all of the main solid within reach, so the amounts may depend on that assumed depth", "200 to 250 °C": "no growth of Ni2Al3, with solid C favoured", "275 to 300 °C": "no growth of Ni2Al3, with solid C favoured; the co-reactant by itself, from the clean face, goes on depositing its own metal", "325 to 475 °C": "the cycles deposit an excess of the co-reactant's metal, with solid C favoured; the co-reactant by itself, from the clean face, goes on depositing its own metal", "500 to 650 °C": "the cycles deposit an excess of the co-reactant's metal, with solid Al4C3 favoured; the co-reactant by itself, from the clean face, goes on depositing its own metal"}, "°C": [100, 150, 200, 250, 300, 350, 400], "Ni in a cycle": [0, 0, 0, 0, 0, 0], "Al in a cycle": [0, 0, 0, 0.039, 0.77, 8.7, 69], "Ni from the precursor alone, with no sink for its carbon": [0, 0, 0, 0.011, 0, 0, 0], "Ni from the precursor alone, if its residues can form solids, and its carbon graphite, with no barrier": [0, 0, 0, 0.011, 0, 0, 0.009], "atoms from Al(CH3)3 alone, in one dose after a long exposure of the clean face": [0, 0, 0, 0.041, 0.77, 8.7, 42], "C left in broken ligands by its first dose": [0, 0.71, 7.0, 12, 13], "at_300_°C_where_the_cycles_give_no_growth": {"left_on_each_nm2": {"Al*": 6.3, "Al(CH3)*": 5.5, "cyclo[CCCHCHCH]*": 2.1, "CH*": 1.7}, "most_limiting_step": "The face is still slowly filling with C, of which the doses remove less than they bring."}}, "optB88-vdW": {"°C": [100, 150, 200, 250, 300, 350, 400], "Ni in a cycle": [0, 0, 0, 0, 0, 0], "Al in a cycle": [0, 0.011, 0.0052, 0, 0, 0.098], "Ni from the precursor alone, with no sink for its carbon": [0, 0, 0, 0, 0, 0, 0], "Ni from the precursor alone, if its residues can form solids, and its carbon graphite, with no barrier": [0, 0, 0, 0, 0, 0, 0], "atoms from Al(CH3)3 alone, in one dose after a long exposure of the clean face": [0, 0, 0, 0, 0, 0.28, 2.5], "still_changing_in_the_last_cycle": "400 °C", "where_the_film_loses_almost_only_Al,_which_can't_last": "50 °C", "C left in broken ligands by its first dose": [15, 16, 16], "at_400_°C_where_the_cycles_give_no_growth": {"most_limiting_step": "NiCp2* → Ni(Cp)* + (Cp)*, in the dose and purge of NiCp2. Made ten times faster both ways, it raises the growth a few cycles later from 0.00069 to 0.0065, the most of 38 tried that pile up no residue. Over the last 20 of 200 more cycles the mean growth is 0.011 with that haste, and 0.0013 without."}}, "RPBE": {"outcomes": {"50 to 125 °C": "no growth of Ni2Al3", "150 to 275 °C": "no growth of Ni2Al3, with solid C favoured", "300 to 325 °C": "no growth of Ni2Al3, with solid C favoured; the co-reactant by itself, from the clean face, goes on depositing its own metal", "350 to 525 °C": "the cycles deposit an excess of the co-reactant's metal, with solid C favoured; the co-reactant by itself, from the clean face, goes on depositing its own metal", "550 °C": "the cycles deposit an excess of the co-reactant's metal, with solid Al4C3 favoured; the co-reactant by itself, from the clean face, goes on depositing its own metal", "575 to 650 °C": "the cycles deposit an excess of the co-reactant's metal, with solid C favoured; the co-reactant by itself, from the clean face, goes on depositing its own metal"}, "°C": [100, 150, 200, 250, 300, 350, 400], "Ni in a cycle": [0, 0, 0, 0, 0, 0, 0], "Al in a cycle": [0, 0, 0, 0, 0.025, 3.3, 27], "Ni from the precursor alone, with no sink for its carbon": [0, 0, 0, 0, 0, 0, 0], "Ni from the precursor alone, if its residues can form solids, and its carbon graphite, with no barrier": [0, 0, 0, 0, 0, 0, 0], "atoms from Al(CH3)3 alone, in one dose after a long exposure of the clean face": [0, 0, 0, 0.0074, 0.31, 3.5, 4.7], "C left in broken ligands by its first dose": [0, 0, 0, 0, 0], "at_325_°C_where_the_cycles_give_no_growth": {"left_on_each_nm2": {"Al*": 11, "CH*": 4.2, "Al(CH3)*": 0.75}}}, "rev-vdW-DF2, if every adsorbate crowds every other": {"50 to 125 °C": "no growth of Ni2Al3", "150 to 350 °C": "no growth of Ni2Al3, with solid C favoured", "375 to 400 °C": "no growth of Ni2Al3, with solid C favoured; the co-reactant by itself, from the clean face, goes on depositing its own metal", "425 to 575 °C": "the cycles deposit an excess of the co-reactant's metal, with solid C favoured; the co-reactant by itself, from the clean face, goes on depositing its own metal", "600 to 650 °C": "the cycles deposit an excess of the co-reactant's metal, off the film's composition, with solid C favoured; the co-reactant by itself, from the clean face, goes on depositing its own metal"}}, "one_simulated_cycle": {"about": "Cycle 100 of rev-vdW-DF2's simulation at 400 °C, on each nm². Only the largest amounts are given.", "doses": [{"dose": "NiCp2", "gases_given_off_less_taken_up": {"H2(g)": 0.16, "Al(CH3)3(g)": 0.033, "CH3(g)": 0.012}, "left_after_its_purge": {"Al*": 12, "cyclo[CCCHCHCH]*": 2.5, "CH*": 0.88, "Al(CH3)*": 0.59, "C*": 0.35}, "change_in_solids": {"Al(s)": 0.17}}, {"dose": "Al(CH3)3", "gases_given_off_less_taken_up": {"CH3(g)": 11, "Al(CH3)3(g)": -7.9, "AlH(CH3)2(g)": 5.0, "H2(g)": 0.62}, "left_after_its_purge": {"Al*": 12, "C*": 2.9, "cyclo[CCCHCHCH]*": 2.5, "Al(CH3)*": 1.5, "CH*": 0.11}, "change_in_solids": {"Al(s)": 2.0}}, {"dose": "H2", "gases_given_off_less_taken_up": {"H2(g)": -3.2, "Al(CH3)3(g)": 0.65, "CH4(g)": 0.3, "C2H2(g)": 0.057, "CH3(g)": 0.052, "AlH(CH3)2(g)": 0.041, "CH2CHCCH(g)": 0.029}, "left_after_its_purge": {"Al*": 12, "cyclo[CCCHCHCH]*": 2.5, "CH*": 0.94, "Al(CH3)*": 0.78, "C*": 0.21}, "change_in_solids": {}}]}, "simulated_window_up_to_400_°C": {"rev-vdW-DF2": "none", "r²SCAN+rVV10": "none", "optB88-vdW": "none", "RPBE": "none", "agreement": "No functional has one.", "rev-vdW-DF2, if every adsorbate crowds every other": "none"}}